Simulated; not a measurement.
{"formula": "K2TlRhCl6", "space_group": "R-3", "property": "effective masses", "method": {"name": "r²SCAN+rVV10 without spin–orbit coupling or phonons, as the bare bands' conductivity masses, averaged over each edge's carriers at 300 K", "program": "The DFT code and BoltzTraP2 26.3.1"}, "notes": ["A carrier's mass is the harmonic mean over directions.", "The distance to the next band is the least at one k-point, among the states within 0.1 eV of the edge.", "Spin–orbit coupling on its heavy atoms can change the masses markedly.", "Coordinates of k are in the reciprocal axes of the conventional cell.", "The remaining notes are on the crystal's structure and ground state.", "In our tests on compounds of Rh, Ir, Pd, Pt or Au with oxygen or a halogen, the gap in r²SCAN+rVV10 was typically 30 to 50% narrower than HSE06's, which may itself be too wide."], "caution": "Some of these results are doubtful; see the notes after them.", "structure": {"cell": {"a": 7.578, "c": 16.68}, "sites": [["K", "6c", 0, 0, 0.2613], ["Tl", "3a", 0, 0, 0], ["Rh", "3b", 0, 0, 0.5], ["Cl", "18f", 0.049, 0.2763, 0.5803]], "relaxed_in": "r²SCAN+rVV10", "starting_structure": "a calculated one from the Alexandria database"}, "values": {"electron_mass_mₑ": 0.76, "electron_masses_by_direction_mₑ": {"in the ab plane": 0.64, "along c": 1.2}, "electron_density_of_states_mass_mₑ": 4.7, "effective_density_of_conduction_states_at_300_K_per_cm3": 2.5e+20, "conduction_bottom_at": "zone-boundary point k = (0.5, 0, 0.5)", "distance_to_the_next_conduction_band_eV": 0.0, "hole_mass_mₑ": 3.8, "hole_masses_by_direction_mₑ": {"in the ab plane": 4.0, "along c": 3.5}, "hole_density_of_states_mass_mₑ": 8.3, "effective_density_of_valence_states_at_300_K_per_cm3": 6e+20, "valence_top_at": "zone-boundary point k = (0, 0.5, 1)", "distance_to_the_next_valence_band_eV": 0.1}, "ground_state": {"method": "r²SCAN+rVV10", "program": "dft", "energy_above_hull_meV_per_atom": 42, "magnetic_order": "none"}, "notes_on_the_results": {"notes": ["HSE06 puts the valence top at zone-boundary point k = (0.5, 0, 0.5), so the holes' masses may differ from these."], "on_the_method": {"known_error": "We have no test on bands as narrow as its holes', whose masses depend strongly on the functional, and whose real carriers often hop as small polarons."}}, "run_times": {"this_property": ["r²SCAN+rVV10 single point with band energies, 2 runs (10 atoms, 50 k-points): 6 s (bands at 1 k-point) and 22 s (bands at 40 k-points) on 4 vCPUs (Intel Xeon).", "r²SCAN+rVV10 single point with band energies, 5 runs (10 atoms, 50 k-points): from 13 s to 35 s (both of those: bands at 320 k-points) on 16 vCPUs (Intel Xeon), summing to 1.9 min.", "BoltzTraP2, band interpolation and Boltzmann transport (10 atoms, 6 bands, 688 irreducible k-points): 34 s on 4 vCPUs (AMD EPYC).", "Together these used 35 vCPU-minutes."]}}